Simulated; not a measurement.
{"material": "amorphous SiO₂/largely crystalline HfO₂ with an oxide layer of 75% Y and 25% Lu", "family": "dipole layers between amorphous silica and largely crystalline hafnia", "design": {"dopant": "Y", "codopant": "Lu", "share": 25}, "added_cations_1e14_per_cm2": {"Lu": 1.81, "Y": 5.44}, "method": "Learned potentials made this structure. NEP89 quenched the two films, and PET-MAD relaxed them, and then, with every mass set to 25 u, melted the middle of the stack at 5000 K, held it at 3200 K for 4.5 ps, cooled it to 1400 K in 9 ps and then to 100 K, and relaxed it. r²SCAN at 500 eV (PAW, Γ point, dipole correction) then relaxed it for up to 12 steps, towards 0.12 eV/Å. Atoms tagged 0 stayed where the potentials put them, and those tagged 2 moved as one body. The undoped stacks' and crystalline oxides' values were calculated beforehand in the DFT code, with the same PAW files. A threshold shift is the vacuum step of a blank, which is the same stack with a layer of HfO₂, less this stack's.", "check_against_measurements": "This method missed its check: for six elements, differences between mean shifts were 0.32 V off, where 0.25 was allowed and predicting no change gives 0.44. That supports a large change's direction, and not its size. The other quantities are unchecked. No measured shift was compared for Lu. Measured with Y alone, in other stacks: −0.14 V for 0.1 nm of its oxide, and −0.22 V for 0.7 nm (Zheng et al., IEEE Transactions on Electron Devices, 2022).", "limits": "There is no silicon channel, gate metal or fixed charge, and the layer was put at the interface by hand. The potentials have no explicit long-range electrostatics. PET-MAD's energies favour large dipoles more than r²SCAN's do, so it probably exaggerates differences between layers. The slab's free faces can set its gap. The melt's height is fixed by an assumed volume for each oxide, which the added thickness mostly repeats.", "note": "This is one small glass. Its step scatters from glass to glass by 0.6 to 1.2 V, depending on the layer, so only the mean of many is a prediction. A state's shares are as the DFT code divides it among the atoms, and another division would give other shares.", "zero_of_the_shifts": "The blank only adds HfO₂ to HfO₂, which should shift nothing, yet its vacuum step lies 0.26 ± 0.05 V from that of the stack with no layer, for an unknown cause. So the zero of these shifts is unsure by about that much, and those from the blank were mostly more negative than the measured ones.", "threshold_shift_of_all_cells_V": {"mean": -0.288, "standard_error": 0.077, "cells": 128, "mean_from_the_stack_with_no_layer": -0.024}, "r2SCAN": {"vacuum_step_hafnia_less_silica_eV": -0.99, "slab_gap_eV": 4.441, "highest_filled_state_shares": {"Si": 0.0, "O": 0.94, "Hf": 0.04, "Y": 0.01, "Lu": 0.0}, "lowest_empty_state_shares": {"Si": 0.0, "O": 0.4, "Hf": 0.6, "Y": 0.0, "Lu": 0.0}, "threshold_shift_V": -0.927, "largest_force_left_eV_per_angstrom": 0.291, "dopants": {"Lu": {"effective_coordination_number": 5.21, "oxygen_bond_angstrom": 2.224, "share_of_its_oxygens_on_Si": 0.36, "share_of_its_oxygens_on_Hf": 0.64}, "Y": {"effective_coordination_number": 5.71, "oxygen_bond_angstrom": 2.279, "share_of_its_oxygens_on_Si": 0.45, "share_of_its_oxygens_on_Hf": 0.66}}, "Si_O_Si_bridges": 41, "oxygens_on_one_Si": 14, "O_O_bonds": 0}, "structure_from_the_learned_potentials": {"cell_angstrom": [10.5, 10.5, 29.0], "elements": "Si Si O O Si O Si O O O O O Si O O O Si O O O O Si O O Si O O O O O Si O O O O O O Si O O Si O O O Si O O O O O O Si O Si O O O Si O Si Si O Si Si Si Si Si O Si O Si O O O O Hf O Hf O O Hf O O Hf Hf Hf O Hf Hf O Hf O O O O O O O O Hf Hf O O O Hf Hf O Hf O O O O O Hf O O Hf Hf O O O Hf O O O O O Hf O O O Hf Hf O O O O Hf Hf Hf O O O O O O O Y O Y Y Y Y O O Lu O O O O O O Lu Y", "tags": "11101100101010010100111100111001100011101110011100100000011110100000011022212222111112112111122221212221221222112112221111211121112221221121212111111111111111111111", "positions_angstrom": [[3.367, 7.072, 11.319], [0.38, 6.0, 10.738], [9.807, 7.226, 10.097], [8.092, 8.083, 7.792], [0.272, 3.103, 9.108], [6.573, 1.238, 14.005], [3.524, 4.917, 7.817], [3.116, 3.634, 6.872], [2.811, 1.808, 10.879], [4.098, 6.416, 5.325], [6.016, 4.667, 9.802], [0.769, 2.7, 5.896], [2.516, 0.632, 12.029], [2.774, 8.664, 6.295], [2.64, 6.227, 7.458], [7.614, 1.541, 9.766], [5.498, 5.743, 5.957], [0.463, 4.644, 9.756], [1.29, 6.825, 5.369], [4.812, 10.078, 5.889], [4.026, 8.046, 10.156], [4.629, 4.504, 10.531], [1.861, 6.676, 10.862], [4.844, 0.155, 10.576], [6.309, 0.128, 6.083], [5.06, 5.32, 7.464], [3.799, 0.808, 13.037], [2.039, 6.311, 14.475], [3.47, 4.481, 9.385], [6.863, 2.955, 7.526], [2.055, 2.389, 6.852], [5.086, 2.139, 9.126], [2.475, 9.115, 14.635], [10.346, 6.828, 7.71], [1.585, 2.335, 8.41], [8.13, 5.674, 8.804], [1.166, 0.65, 12.905], [8.609, 2.256, 10.838], [4.841, 3.112, 11.486], [6.619, 6.899, 5.901], [7.525, 5.615, 15.246], [10.146, 2.192, 10.3], [7.274, 9.487, 13.063], [3.594, 10.123, 8.324], [2.75, 7.057, 6.064], [6.393, 4.591, 14.706], [7.351, 6.365, 11.242], [8.489, 1.398, 12.211], [6.418, 1.572, 5.324], [9.166, 7.465, 5.469], [8.203, 3.829, 10.9], [3.431, 10.082, 6.718], [10.021, 4.987, 5.959], [7.791, 7.989, 6.184], [2.642, 0.963, 6.354], [6.151, 4.342, 5.35], [6.517, 0.387, 7.668], [3.009, 7.626, 14.336], [2.46, 9.847, 10.968], [3.712, 9.636, 9.916], [4.408, 1.755, 10.546], [9.66, 3.036, 7.879], [7.48, 5.156, 10.23], [9.029, 7.041, 8.631], [10.364, 6.546, 6.099], [6.956, 3.012, 5.893], [6.589, 1.735, 8.554], [8.534, 3.008, 5.497], [9.867, 3.431, 6.304], [4.216, 5.691, 11.53], [7.895, 0.466, 13.437], [7.341, 9.453, 5.631], [5.959, 7.468, 23.67], [8.352, 9.217, 21.663], [3.152, 0.467, 23.617], [2.971, 5.43, 16.148], [5.63, 2.218, 21.859], [9.768, 0.464, 22.148], [5.959, 0.468, 23.67], [3.102, 9.218, 21.66], [0.588, 9.982, 14.401], [9.568, 3.91, 20.047], [1.718, 7.44, 19.777], [2.814, 2.158, 19.618], [0.35, 3.958, 18.021], [7.103, 9.217, 23.247], [1.297, 9.245, 18.071], [8.228, 2.36, 19.471], [4.517, 7.468, 22.143], [3.855, 3.737, 15.521], [2.804, 9.241, 19.544], [10.242, 7.614, 16.16], [4.481, 1.036, 15.746], [5.63, 5.717, 21.858], [3.101, 2.218, 21.661], [0.71, 0.464, 23.673], [3.101, 5.721, 21.661], [1.462, 2.106, 18.03], [8.4, 3.968, 23.622], [8.363, 5.723, 19.588], [1.855, 5.714, 23.248], [5.959, 3.968, 23.672], [0.38, 9.216, 21.86], [4.268, 5.637, 17.799], [7.104, 5.717, 23.248], [1.854, 2.215, 23.248], [9.702, 5.661, 18.12], [7.104, 2.216, 23.248], [0.709, 3.965, 23.676], [3.15, 3.967, 23.616], [7.136, 4.175, 19.333], [4.266, 7.477, 19.929], [8.351, 2.218, 21.664], [2.956, 5.855, 19.514], [9.03, 0.123, 14.561], [3.151, 7.468, 23.619], [9.767, 7.465, 22.148], [4.518, 3.968, 22.144], [4.17, 0.51, 19.975], [3.953, 2.119, 17.926], [6.183, 9.481, 16.205], [0.273, 7.516, 18.133], [0.379, 5.715, 21.861], [6.425, 9.674, 18.834], [10.235, 8.365, 13.594], [9.562, 7.529, 19.978], [0.379, 2.216, 21.863], [5.259, 0.383, 17.694], [4.258, 3.927, 20.002], [1.564, 0.468, 19.82], [0.711, 7.465, 23.673], [1.856, 9.214, 23.247], [9.767, 3.965, 22.149], [3.936, 9.346, 17.876], [8.4, 7.468, 23.623], [8.4, 0.466, 23.621], [9.212, 0.472, 19.878], [8.103, 9.071, 19.549], [4.519, 0.469, 22.145], [0.218, 0.456, 18.18], [5.629, 9.218, 21.857], [6.641, 1.835, 18.286], [8.351, 5.719, 21.663], [1.775, 6.126, 17.666], [7.126, 7.228, 19.202], [9.509, 2.343, 17.956], [0.845, 0.55, 16.109], [8.562, 7.739, 12.254], [10.223, 5.856, 12.192], [5.423, 3.753, 18.154], [8.254, 8.6, 15.752], [10.326, 6.125, 14.503], [5.241, 2.964, 14.035], [9.175, 9.272, 17.846], [8.916, 4.841, 15.513], [5.082, 10.106, 14.384], [4.095, 7.18, 15.472], [3.55, 7.76, 12.787], [1.37, 4.028, 16.233], [7.033, 6.613, 16.468], [1.762, 4.114, 19.464], [8.055, 6.832, 14.192], [2.538, 2.044, 16.192], [5.461, 7.681, 17.749]]}, "structure_after_r2SCAN": {"cell_angstrom": [10.5, 10.5, 29.0], "elements": "Si Si O O Si O Si O O O O O Si O O O Si O O O O Si O O Si O O O O O Si O O O O O O Si O O Si O O O Si O O O O O O Si O Si O O O Si O Si Si O Si Si Si Si Si O Si O Si O O O O Hf O Hf O O Hf O O Hf Hf Hf O Hf Hf O Hf O O O O O O O O Hf Hf O O O Hf Hf O Hf O O O O O Hf O O Hf Hf O O O Hf O O O O O Hf O O O Hf Hf O O O O Hf Hf Hf O O O O O O O Y O Y Y Y Y O O Lu O O O O O O Lu Y", "tags": "11101100101010010100111100111001100011101110011100100000011110100000011022212222111112112111122221212221221222112112221111211121112221221121212111111111111111111111", "positions_angstrom": [[3.4, 7.078, 11.12], [0.389, 6.011, 10.678], [9.783, 7.243, 10.083], [8.092, 8.083, 7.792], [0.302, 3.127, 9.078], [6.548, 1.362, 13.704], [3.524, 4.917, 7.817], [3.116, 3.634, 6.872], [2.768, 1.787, 10.624], [4.098, 6.416, 5.325], [6.002, 4.599, 9.772], [0.769, 2.7, 5.896], [2.388, 0.663, 11.792], [2.774, 8.664, 6.295], [2.64, 6.227, 7.458], [7.732, 1.499, 9.649], [5.498, 5.743, 5.957], [0.475, 4.679, 9.676], [1.29, 6.825, 5.369], [4.812, 10.078, 5.889], [4.03, 7.988, 9.914], [4.611, 4.464, 10.505], [1.864, 6.7, 10.77], [4.875, 0.049, 10.555], [6.309, 0.128, 6.083], [5.06, 5.32, 7.464], [3.78, 0.962, 12.653], [2.042, 6.691, 14.007], [3.451, 4.467, 9.369], [6.863, 2.955, 7.526], [2.055, 2.389, 6.852], [5.159, 2.101, 9.265], [2.55, 9.418, 14.254], [10.346, 6.828, 7.71], [1.585, 2.335, 8.41], [8.13, 5.674, 8.804], [1.086, 0.698, 12.703], [8.673, 2.239, 10.734], [4.77, 3.127, 11.521], [6.619, 6.899, 5.901], [7.644, 5.71, 15.347], [10.226, 2.219, 10.283], [7.214, 9.518, 12.982], [3.594, 10.123, 8.324], [2.75, 7.057, 6.064], [6.501, 4.574, 15.142], [7.297, 6.256, 11.252], [8.558, 1.349, 12.064], [6.418, 1.572, 5.324], [9.166, 7.465, 5.469], [8.208, 3.787, 10.843], [3.431, 10.082, 6.718], [10.021, 4.987, 5.959], [7.791, 7.989, 6.184], [2.642, 0.963, 6.354], [6.151, 4.342, 5.35], [6.517, 0.387, 7.668], [3.07, 7.939, 13.931], [2.418, 9.811, 10.822], [3.726, 9.595, 9.856], [4.405, 1.664, 10.662], [9.66, 3.036, 7.879], [7.462, 5.1, 10.194], [9.029, 7.041, 8.631], [10.364, 6.546, 6.099], [6.956, 3.012, 5.893], [6.589, 1.735, 8.554], [8.534, 3.008, 5.497], [9.867, 3.431, 6.304], [4.217, 5.703, 11.461], [7.857, 0.516, 13.259], [7.341, 9.453, 5.631], [5.743, 7.991, 23.094], [8.136, 9.74, 21.087], [2.936, 0.99, 23.042], [2.897, 5.852, 15.702], [5.414, 2.741, 21.283], [9.553, 0.987, 21.572], [5.743, 0.991, 23.094], [2.886, 9.742, 21.085], [0.495, 9.968, 14.234], [9.334, 4.404, 19.433], [1.522, 7.935, 19.274], [2.528, 2.837, 19.042], [-0.056, 4.404, 17.265], [6.887, 9.74, 22.672], [1.12, 9.781, 17.606], [8.003, 2.87, 18.94], [4.301, 7.991, 21.567], [3.779, 4.145, 15.073], [2.605, 9.758, 19.007], [10.357, 8.268, 15.589], [4.427, 1.465, 15.327], [5.414, 6.24, 21.282], [2.885, 2.742, 21.085], [0.494, 0.988, 23.098], [2.885, 6.244, 21.085], [1.177, 2.672, 17.423], [8.184, 4.492, 23.046], [8.122, 6.262, 18.979], [1.639, 6.238, 22.672], [5.743, 4.492, 23.096], [0.164, 9.739, 21.284], [4.141, 6.099, 17.336], [6.888, 6.24, 22.672], [1.639, 2.738, 22.672], [9.645, 6.247, 17.682], [6.888, 2.74, 22.673], [0.493, 4.489, 23.1], [2.934, 4.491, 23.04], [6.928, 4.682, 18.73], [4.046, 8.009, 19.379], [8.135, 2.742, 21.088], [2.762, 6.31, 18.957], [8.967, 0.193, 14.4], [2.935, 7.991, 23.043], [9.551, 7.988, 21.572], [4.302, 4.492, 21.568], [3.998, 1.017, 19.363], [3.694, 2.66, 17.396], [6.084, 9.644, 15.827], [0.173, 8.03, 17.699], [0.163, 6.239, 21.286], [6.22, 10.202, 18.407], [10.182, 8.459, 13.089], [9.368, 8.052, 19.451], [0.163, 2.739, 21.287], [4.977, 0.898, 17.435], [4.001, 4.448, 19.432], [1.384, 1.061, 19.256], [0.495, 7.988, 23.097], [1.64, 9.737, 22.671], [9.551, 4.488, 21.573], [3.733, 9.792, 17.331], [8.184, 7.991, 23.047], [8.185, 0.989, 23.045], [9.032, 0.986, 19.331], [7.928, 9.59, 19.04], [4.303, 0.992, 21.569], [0.036, 0.976, 17.663], [5.414, 9.742, 21.282], [6.414, 2.326, 17.797], [8.135, 6.243, 21.087], [1.707, 6.75, 17.064], [6.88, 7.807, 18.924], [9.218, 2.754, 17.359], [0.784, 0.928, 15.64], [8.416, 7.797, 12.097], [10.23, 5.782, 12.111], [5.306, 4.232, 17.432], [8.075, 8.824, 15.425], [10.387, 6.351, 14.243], [5.317, 3.142, 13.939], [9.014, 9.66, 17.334], [9.098, 4.998, 15.577], [4.964, 10.297, 14.135], [4.148, 7.497, 15.055], [3.701, 7.978, 12.443], [1.222, 4.553, 15.611], [7.167, 6.759, 16.519], [1.5, 4.675, 18.766], [8.048, 6.804, 14.135], [2.343, 2.493, 15.644], [5.278, 8.144, 17.406]]}, "run_times": ["melt and quench of 2 cells with the learned potential PET-MAD, 64 runs (164 atoms): 2,551 to 5,134 s each on 4 vCPUs (AMD EPYC, Intel Xeon).", "r²SCAN relaxation, 128 runs (164 atoms): 140 to 786 s each on 16 vCPUs (AMD EPYC, Intel Xeon).", "HSE06 single point, 4 runs (164 atoms): 558 to 772 s each on 16 vCPUs (AMD EPYC)."]}